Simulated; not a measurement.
{"formula": "SrCaCu2F8", "space_group": "I-4", "property": "phonon spectrum", "method": {"name": "harmonic phonons by finite displacements in r²SCAN", "program": "The DFT code for the forces and phonopy 4.13 for the dynamical matrices, with our own scripts for the force constants, their interpolation and the sums", "known_error": "In our tests of r²SCAN on magnetic insulators, mostly with a U, the highest optical frequency at Γ, without any longitudinal shift, was typically 1% from the measured one and at worst 35% (17 crystals), and the entropy, which lacks the spins' part, up to 22% too low (4). Those tests had phonopy's usual interpolation, and not this one, which hasn't been tested against measurement. It's least sure for the softest sound waves, which it can make too stiff or too soft, and so for the displacements, above all in layers, chains or molecules."}, "notes": ["The force constants are from frozen waves at 4 distinct wavevectors, on a superlattice that is at least 11 Å across.", "The LO–TO splitting is from Born charges and ε∞ found by perturbation theory with PBEsol+U, on the crystal as relaxed in PBEsol+U, with a U of 7 eV on Cu, so the longitudinal modes and the highest frequency are less sure than the rest.", "The optical frequencies at Γ are without the shift of the longitudinal modes.", "The sums over the modes are given whether or not the crystal survives to each temperature, and leave out anharmonicity, thermal expansion and the spins' part.", "The forces are those of its calculated ferrimagnetic order at 0 K.", "An instability between the calculated wavevectors could be missed, as could a weak one to a uniform strain.", "The Debye temperature is that of a Debye spectrum with the same mean frequency, and can lie far from the usual one, which rests on the sound waves.", "Wavevectors q are in the reciprocal axes of the conventional cell.", "The remaining notes are on the crystal's structure and ground state.", "r²SCAN can choose the wrong magnetic order, or give one to a crystal that really has none."], "caution": "The crystal's structure or ground state is in some doubt; see the notes after the results.", "values": {"has_imaginary_modes": false, "highest_frequency_cm-1": 544, "optical_frequencies_at_gamma_cm-1": [71, 83, 83, 103, 117, 136, 136, 167, 171, 171, 189, 195, 195, 221, 225, 234, 234, 237, 269, 269, 281, 281, 292, 302, 314, 383, 411, 438, 438, 457, 457, 484, 506], "highest_longitudinal_frequency_at_gamma_cm-1": 544, "frequencies_at_zone_boundary_cm-1": {"q = (0, 0, 1)": [39, 39, 73, 73, 82, 93, 93, 97, 131, 152, 153, 160, 160, 187, 187, 197, 212, 243, 252, 252, 263, 263, 263, 276, 299, 299, 334, 350, 398, 417, 438, 438, 457, 457, 495, 500], "q = (1/2, 0, 1/2)": [53, 66, 73, 74, 90, 106, 115, 119, 140, 145, 148, 156, 161, 174, 202, 210, 218, 222, 230, 236, 257, 260, 273, 283, 286, 288, 299, 323, 386, 400, 448, 453, 467, 494, 505, 522], "q = (1/2, 1/2, 0)": [56, 63, 68, 78, 90, 91, 106, 108, 111, 126, 149, 158, 172, 174, 187, 190, 216, 229, 239, 244, 251, 257, 277, 283, 296, 297, 302, 310, 404, 408, 453, 459, 476, 484, 497, 501]}, "dispersion_cm-1": {"(ζ, 0, 0)": {"ζ = 0": [0, 0, 0, 71, 83, 84, 103, 117, 136, 144, 167, 171, 177, 189, 195, 203, 221, 225, 234, 237, 238, 269, 274, 281, 292, 302, 303, 314, 383, 411, 438, 456, 457, 484, 506, 544], "ζ = 1/2*": [58, 64, 66, 76, 89, 93, 112, 123, 142, 144, 148, 152, 169, 188, 199, 210, 214, 217, 225, 239, 259, 265, 272, 281, 284, 287, 303, 322, 385, 400, 448, 454, 466, 494, 501, 528], "ζ = 1": [39, 39, 73, 73, 82, 93, 93, 97, 131, 152, 153, 160, 160, 187, 187, 197, 212, 243, 252, 252, 263, 263, 263, 276, 299, 299, 334, 350, 398, 417, 438, 438, 457, 457, 495, 500]}, "(ζ, ζ, 0)": {"ζ = 0": [0, 0, 0, 71, 83, 84, 103, 117, 136, 144, 167, 171, 177, 189, 195, 203, 221, 225, 234, 237, 238, 269, 274, 281, 292, 302, 303, 314, 383, 411, 438, 456, 457, 484, 506, 544], "ζ = 1/4*": [44, 51, 67, 77, 91, 96, 103, 121, 129, 148, 153, 158, 172, 172, 192, 206, 213, 223, 232, 242, 259, 266, 271, 279, 284, 295, 301, 312, 394, 406, 449, 454, 461, 490, 504, 530], "ζ = 1/2": [56, 63, 68, 78, 90, 91, 106, 108, 111, 126, 149, 158, 172, 174, 187, 190, 216, 229, 239, 244, 251, 257, 277, 283, 296, 297, 302, 310, 404, 408, 453, 459, 476, 484, 497, 501]}, "(0, 0, ζ)": {"ζ = 0": [0, 0, 0, 76, 83, 83, 117, 122, 136, 136, 171, 171, 189, 195, 195, 204, 225, 234, 234, 237, 259, 269, 269, 281, 281, 302, 314, 359, 401, 419, 438, 438, 457, 457, 484, 506], "ζ = 1/2*": [37, 37, 64, 69, 69, 79, 119, 119, 120, 137, 166, 166, 179, 188, 188, 194, 221, 241, 245, 245, 260, 264, 264, 288, 291, 291, 325, 355, 400, 418, 438, 438, 457, 457, 488, 504], "ζ = 1": [39, 39, 73, 73, 82, 93, 93, 97, 131, 152, 153, 160, 160, 187, 187, 197, 212, 243, 252, 252, 263, 263, 263, 276, 299, 299, 334, 350, 398, 417, 438, 438, 457, 457, 495, 500]}}, "density_of_states": {"bin_width_cm-1": 40, "percent_of_modes": [1, 10, 11, 10, 10, 11, 12, 11, 1, 3, 3, 8, 7, 1]}, "mean_frequency_cm-1": 246, "mean_frequency_by_element_cm-1": {"Sr": 149, "Ca": 223, "Cu": 194, "F": 274}, "debye_temperature_of_the_mean_frequency_K": 471, "widest_gap_cm-1": 23, "branch_groups": [{"branches": 28, "range_cm-1": [0, 359], "kinetic_energy_percent": {"F": 62, "Cu": 17, "Sr": 11, "Ca": 10}}, {"branches": 2, "range_cm-1": [382, 427], "kinetic_energy_percent": {"F": 94}}, {"branches": 6, "range_cm-1": [438, 544], "kinetic_energy_percent": {"F": 80, "Cu": 18}}], "zero_point_energy_meV_per_atom": 45.7, "vibrational_free_energy_meV_per_atom": {"50 K": 45, "100 K": 43, "200 K": 28, "298 K": 5, "600 K": -107, "1000 K": -314}, "vibrational_entropy_J_per_K_mol_atoms": {"50 K": 2.6, "100 K": 8.2, "200 K": 18.8, "298 K": 27.0, "600 K": 43.1, "1000 K": 55.6}, "isochoric_heat_capacity_J_per_K_mol_atoms": {"50 K": 5.0, "100 K": 11.6, "200 K": 18.9, "298 K": 21.7, "600 K": 24.0, "1000 K": 24.6}, "isochoric_specific_heat_at_298_K_J_per_g_K": 0.64, "mean_on_site_force_constant_N_per_m": {"Sr": 143, "Ca": 132, "Cu": 222, "F": 104}, "rms_displacement_along_one_axis_at_298_K_Å": {"Sr": 0.095, "Ca": 0.095, "Cu": 0.11, "F": 0.134}, "rms_displacement_along_one_axis_at_0_K_Å": {"Sr": 0.041, "Ca": 0.049, "Cu": 0.048, "F": 0.068}, "rms_displacement_by_axis_at_298_K_Å": {"Sr": {"c": 0.097, "perpendicular to c": 0.094}, "Ca": {"c": 0.099, "perpendicular to c": 0.093}, "Cu": {"c": 0.143, "perpendicular to c": 0.09}, "F": {"c": 0.144, "perpendicular to c": 0.13}}}, "structure": {"cell": {"a": 5.539, "c": 10.559}, "sites": [["Sr", "2a", 0, 0, 0], ["Ca", "2c", 0, 0.5, 0.25], ["Cu", "2b", 0, 0, 0.5], ["Cu", "2d", 0, 0.5, 0.75], ["F", "8g", 0.1286, 0.2946, 0.4405], ["F", "8g", 0.1558, 0.7864, 0.8034]], "relaxed_in": "r²SCAN", "starting_structure": "a calculated one from the Alexandria database"}, "ground_state": {"method": "r²SCAN", "program": "dft", "energy_above_hull_meV_per_atom": 80, "magnetic_order": "ferrimagnetic", "kind_of_order_is_decided_in_this_method": false}, "notes_on_the_results": {"notes": ["For the interpolation, each force constant, apart from the dipoles' part, which is summed by Ewald's method, is shared among its pair's periodic images, with weights that fall as the seventh power of their distance, and the shares are then adjusted to meet Born and Huang's conditions of rotational invariance and zero stress. That leaves the modes at the superlattice's own wavevectors as they were calculated.", "The zone's boundary is listed only where a wave doubles the cell. The softest mode there has 80% of its kinetic energy on F and 17% on Cu. F moves furthest.", "The dispersion's lines are in the reciprocal axes of the conventional cell, and run from Γ up to the wave that doubles the primitive cell. A point with * is interpolated, which is least sure for the lowest branches, and can make a real mode imaginary, or an imaginary one real. At ζ = 0 the longitudinal modes have their shift for that direction.", "The remaining notes are on the crystal's structure and ground state.", "Its opposed Cu moments are equal, as in an antiferromagnet, and it counts as ferrimagnetic only because no symmetry relates their sites.", "Without a U, the gap in r²SCAN of a compound with moments on an open d shell can be several times too narrow."]}, "run_times": {"this_property": ["r²SCAN single point (12 atoms, 128 k-points, spin-polarised): 33 s on 4 vCPUs (Intel Xeon).", "r²SCAN single point, 84 runs (spin-polarised): from 8 s (12 atoms, 128 k-points) to 75 s (24 atoms, 64 k-points) on 16 vCPUs, summing to 34 min.", "PBEsol+U single point, 5 runs (12 atoms, spin-polarised): from 9 s (32 k-points, light settings) to 42 s (245 k-points) on 4 vCPUs (Intel Xeon), summing to 89 s.", "PBEsol+U search for the lowest filling of the orbitals, 2 runs (12 atoms, 16 k-points, spin-polarised, light settings): 7 to 14 s each on 4 vCPUs (Intel Xeon).", "PBEsol+U relaxation (12 atoms, 4×4×4 k-mesh, spin-polarised, 7 steps): 23 s on 4 vCPUs (Intel Xeon).", "PBEsol+U single point with band energies (12 atoms, 245 k-points, bands at 83 k-points, spin-polarised): 17 s on 16 vCPUs (AMD EPYC).", "PBEsol+U single point with band energies (12 atoms, 245 k-points, bands at 34 k-points, spin-polarised): 42 s on 4 vCPUs (Intel Xeon).", "PBEsol+U DFPT permittivity and Born charges with their ground state (12 atoms, 75 k-points, further k-points of its own for the field's response, spin-polarised): 18 s on 16 vCPUs (AMD EPYC).", "phonopy, phonon spectrum and thermal properties from given force constants (12 atoms): 16 s on 4 vCPUs (Intel Xeon).", "phonopy, phonon spectrum and thermal properties from given force constants (12 atoms): 33 s on 1 vCPU (Intel Xeon).", "phonopy, phonon density of states from given force constants (12 atoms): 14 s on 1 vCPU (Intel Xeon).", "phonopy, phonon dispersion from given force constants (12 atoms): 1 s on 1 vCPU (Intel Xeon).", "Together these used 9.4 vCPU-hours."]}}